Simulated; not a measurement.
{"formula": "Lu5Ni19B6", "space_group": "P6/mmm", "property": "optical response and colour of a metal", "method": {"name": "r²SCAN", "program": "dft", "known_error": "In our tests on 21 metals, its reflectance near 633 nm missed the measured one by 4 percentage points in the median, but by 19 to 28 in copper, TiN and AuAl₂, and in an earlier test by 38 in VN."}, "notes": ["The spectrum is that of independent particles, without local fields or spin–orbit coupling. The free electrons' damping isn't calculated, but taken as 0.1 eV. The transitions between bands are smeared by 0.1 eV, and their lifetimes, which would smooth peaks and dips, are left out.", "A reflectance is a flat surface's at normal incidence, and the colour is that of its mirror reflection in daylight. They and ε are means over polarisations. The film is free-standing and has that mean ε, and the sunlight is AM1.5G. The sphere is far smaller than the wavelength, and a value for a range is a mean over photon energy.", "The lowest plasmon is taken as the first energy at which ε₁ rises through zero with an ε₂ under 2, or under 5 if that zero is sharp. The strongest peak of energy loss can lie far higher. Over 8 eV ε₁ often grazes zero, so the plasmon can be many eV wide, and another zero could have counted. Its energy hasn't been tested against measurement."], "values": {"unscreened_plasma_energy_of_free_electrons_eV": 3.17, "least_unscreened_plasma_energy_over_polarisations_eV": 2.71, "polarisation_of_plasmon_and_onset": "along c", "lowest_plasmon_eV": 15.15, "interband_onset_eV": null, "reflectance_percent": {"450 nm": 58, "550 nm": 61, "633 nm": 62, "650 nm": 62}, "permittivity_at_633_nm": {"ε1": -6.6, "ε2": 22}, "interband_ε2": {"0.5 eV": 85, "0.75 eV": 57, "1 eV": 46, "1.25 eV": 32, "1.5 eV": 26, "2 eV": 21, "3 eV": 10, "5 eV": 8.1}, "plasmonic_quality_−ε1/ε2_at_633_nm": 0.3, "colour_CIELAB": {"L*": 83, "a*": -2, "b*": 3, "C*": 3}, "sunlight_absorbed_by_an_opaque_piece_percent": 36, "daylight_through_a_10_nm_film_percent": 22, "width_of_hyperbolic_range_eV": 0.0, "absorption_of_a_small_sphere_in_water_um2_per_um3": {"400 to 700 nm": 18, "700 to 1350 nm": 4.4}, "mean_interband_ε2_from_800_to_2500_nm": 46}, "structure": {"cell": {"a": 4.882, "c": 16.846}, "sites": [["Lu", "1a", 0, 0, 0], ["Lu", "2e", 0, 0, 0.2016], ["Lu", "2e", 0, 0, 0.4036], ["Ni", "3g", 0.5, 0, 0.5], ["Ni", "4h", "1/3", "2/3", 0.2044], ["Ni", "6i", 0.5, 0, 0.0855], ["Ni", "6i", 0.5, 0, 0.3224], ["B", "2c", "1/3", "2/3", 0], ["B", "4h", "1/3", "2/3", 0.4088]], "relaxed_in": "r²SCAN", "starting_structure": "a measured one from the Crystallography Open Database"}, "ground_state": {"method": "r²SCAN", "program": "dft", "energy_above_hull_meV_per_atom": 6, "magnetic_order": "none"}, "notes_on_the_results": {"notes": ["The free electrons' plasma energy is 3.17 eV (2.7 across c and 3.9 along c). The plasmon is given for light polarised along c, where the crystal conducts best. That polarisation's ε₁ first rises through zero at 4.80 eV, but with an ε₂ of 6.8 that is too damped to count as a plasmon. The lowest zero that is sharp, or has little loss, is the plasmon at 15.15 eV.", "For light polarised along c, the ε₂ of the transitions between bands is already over 1 at 0.3 eV, the lowest energy that is looked at, so no onset is given. A clear window, in which it stays under 1 just above the plasmon, is looked for only where the plasmon lies under 5 eV.", "At 633 nm, by axis, ε is −2.5 + 22i across c and −15 + 22i along c. Depending on the polarisation, it reflects 57% across c and 70% along c, a contrast of 13 points.", "The absorption of a small sphere of it in water has no strong, clear peak between 0.5 and 5 eV, but rises to 58 μm² per μm³ by 5 eV. The sphere's plasmon needs ε₁ near −3.5 and a small ε₂.", "From 3.81 eV to 4.79 eV, ε₁ is negative for one polarisation and positive for another, and that is the widest of several such stretches. But to count as hyperbolic it has to be larger in size than ε₂ in both, and no such range is 0.05 eV wide. Within that stretch it comes nearest at 4.48 eV, where ε is 1.4 + 7.9i across c and −1.2 + 6.4i along c."]}, "run_times": {"this_property": ["r²SCAN single point with independent-particle optics (30 atoms, 243 k-points, 478 bands, k·p interpolation between the k-points): 4.7 min on 16 vCPUs (Intel Xeon)."]}}